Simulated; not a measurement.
{"formula": "V12ZnGe3", "space_group": "Pmmm", "property": "magnetic ground state among collinear orders", "method": {"name": "r²SCAN", "program": "dft", "known_error": "On metals of V to Ni other than oxides and halides in our tests, it told rightly whether a magnet has a net moment or is an antiferromagnet in 82 of 96, made strong magnets' net moments 14% too large on average, and gave moments to 13 of 22 that have no magnetic order. Its competing phases and elements may have used any of our builds. Put on one zero, their energies agreed within 0.13 meV per atom in nine of ten, but about one magnetic run in fifty ended in another state."}, "notes": ["The moments are spins alone, and a site's is that within a sphere whose radius is about 0.4 of its atom's shortest bond.", "A label such as V1 counts that element's sites, in the structure's order.", "Plain r²SCAN's moments in the antiferromagnetic metals that we tested were about right where the measured ones are large, but 1 to 2 μB too high where those are about 2 μB or less. Plain r²SCAN also gives moments, small or large, to many metals that have no magnetic order."], "caution": "Some of these results are doubtful; see the notes after them.", "values": {"magnetic_order": "antiferromagnetic", "kind_of_order_is_decided_in_this_method": true, "net_moment_μB_per_formula_unit": 0.0, "site_moments_μB": {"V1": [1.12, -1.12], "V2": [0.48, -0.48], "V3": [1.01, -1.01], "V4": [0.58, -0.58], "V5": [0.2, -0.2]}, "list_of_orders": [{"order": "spins opposed in all of the V2–V2 pairs at 2.37 Å (0.4 to 1.0 μB on only 1/3 of the V)", "energy_meV_per_magnetic_atom": -4.5}, {"order": "parallel spins (0.2 to 0.6 μB on only 5/6 of the V)", "energy_meV_per_magnetic_atom": 0}, {"order": "spins opposed in none of the V3–V3 pairs at 2.31 Å, none of the V5–V5 pairs at 2.37 Å, all of the V2–V2 pairs at 2.37 Å and half of the V2–V5 pairs at 2.89 Å (0.2 to 1.0 μB on only 5/6 of the V)", "energy_meV_per_magnetic_atom": 1.5}, {"order": "spins opposed in all of the V3–V3 pairs at 2.31 Å and all of the V2–V2 pairs at 2.37 Å (0.4 to 1.0 μB on only 2/3 of the V)", "energy_meV_per_magnetic_atom": 3.9}]}, "structure": {"cell": {"a": 4.751, "b": 4.758, "c": 9.535}, "sites": [["V", "2i", 0.2494, 0, 0], ["V", "2j", 0.252, 0, 0.5], ["V", "2r", 0, 0.5, 0.1244], ["V", "2r", 0, 0.5, 0.372], ["V", "4v", 0.5, 0.2493, 0.2537], ["Zn", "1f", 0.5, 0.5, 0], ["Ge", "1h", 0.5, 0.5, 0.5], ["Ge", "2q", 0, 0, 0.2529]], "relaxed_in": "r²SCAN", "starting_structure": "a calculated one from the Alexandria database"}, "ground_state": {"method": "r²SCAN", "program": "dft", "energy_above_hull_meV_per_atom": 19}, "notes_on_the_results": {"notes": ["By their coarse meshes of k-points, the list's energies can be several meV off.", "Spins are opposed in all of the V3–V4 pairs at 2.36 Å and in all of the V3–V3 pairs at 2.37 Å. The spins form alternating (102) layers, 1.7 Å apart.", "This is the lowest state found from 52 collinear starts. The list's distances and energies, per magnetic atom, are from rougher runs with fewer k-points, on the structure relaxed from parallel spins. The order that ends lowest has all of V3–V3 at 2.31 Å, none of V5–V5 at 2.37 Å, all of V2–V2 at 2.37 Å, all of V4–V5 at 2.88 Å and half of V2–V5 at 2.89 Å opposed. With the two compared states relaxed and with the full k-points, this state lies 10.6 meV per magnetic atom below parallel spins. The order that is lowest in the list ends 3.6 meV per magnetic atom above this one. The list leaves out further states, from +1.7 up. The atoms that count as magnetic here are half of the V.", "In its magnetic order, a distortion shifts atoms by up to 0.07 Å, which is averaged out in the structure that is given."]}}